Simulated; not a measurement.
{"material": "amorphous Ta₅₈Zr₄₂ oxide", "nominal_atomic_percent": {"O": 69.6, "Ta": 17.63, "Zr": 12.77}, "how_its_cells_were_made": "The learned potential PET-MAD-S 1.6 cooled 6 melts of about 102 atoms (starting temperature 4000 to 4500 K) at 89 to 98 K/ps, with its pressure corrected to DFT's, to 45% of their starting temperature, and then to 300 K in a few ps. VASP, in r²SCAN+rVV10 without spin, then relaxed each glass's atoms and volume at 0 K. Springs kept the hot anions from pairing. So fast a quench leaves more disorder than a real glass has, and the composition may really crystallise or unmix.", "cell": "Number 5 of 6. One cell's values scatter about the glass's.", "atoms_in_the_cell": {"O": 71, "Ta": 18, "Zr": 13}, "structure": {"method": "A learned potential's quench, last relaxed in r²SCAN+rVV10 by our DFT code.", "cubic_cell_side_angstrom": 10.994, "positions_angstrom": {"O": [[2.86, 10.5, 2.72], [0.28, 2.3, 6.24], [7.23, 9.11, 10.58], [9.58, 1.7, 3.78], [6.46, 5.83, 1.88], [7.47, 9.05, 7.98], [10.72, 1.84, 1.54], [4.12, 1.99, 10.26], [4.81, 5.97, 4.19], [2.25, 3.24, 0.68], [0.11, 6.38, 5.66], [3.02, 0.3, 5.52], [2.09, 7.28, 3.85], [7.84, 1.92, 0.75], [1.6, 0.63, 0.52], [5.52, 2.59, 5.55], [3.32, 5.89, 6.69], [0.55, 9.61, 2.63], [3.46, 3.7, 4.2], [10.0, 8.39, 8.23], [5.05, 7.9, 1.56], [0.95, 9.18, 5.44], [8.98, 7.82, 5.69], [8.13, 3.9, 8.94], [9.19, 10.35, 1.64], [1.31, 9.74, 9.67], [8.5, 7.53, 1.44], [9.74, 10.02, 6.26], [8.68, 4.6, 0.62], [0.73, 0.66, 4.31], [7.89, 0.28, 5.0], [2.8, 3.12, 6.72], [8.82, 1.5, 7.28], [4.55, 8.83, 3.66], [7.17, 6.55, 10.17], [1.7, 5.09, 2.3], [1.67, 1.78, 9.31], [7.96, 6.5, 7.89], [10.04, 2.53, 9.89], [2.24, 2.07, 2.9], [5.09, 0.48, 3.39], [9.85, 8.84, 10.54], [2.26, 7.01, 9.73], [3.88, 10.0, 0.36], [9.83, 6.53, 9.81], [4.85, 6.53, 9.13], [3.77, 5.35, 1.01], [5.81, 10.73, 6.18], [0.98, 4.2, 4.65], [6.55, 1.84, 9.35], [4.91, 3.8, 8.04], [8.62, 0.17, 9.93], [3.69, 0.92, 8.08], [9.02, 4.43, 5.94], [2.55, 4.39, 9.42], [0.7, 7.35, 0.51], [9.3, 4.26, 3.02], [7.63, 6.25, 3.85], [5.83, 0.49, 0.8], [3.8, 9.47, 8.54], [3.55, 8.75, 6.18], [4.89, 2.98, 1.75], [7.2, 2.36, 3.27], [6.73, 9.69, 2.19], [1.23, 7.74, 7.71], [0.22, 4.34, 0.02], [10.87, 4.64, 8.34], [10.33, 6.66, 2.85], [5.89, 4.27, 10.55], [6.19, 5.32, 6.51], [6.52, 8.04, 5.12]], "Ta": [[9.66, 4.69, 9.84], [8.4, 5.8, 2.1], [10.74, 8.23, 6.43], [5.8, 2.42, 0.07], [0.83, 5.95, 3.77], [3.26, 3.69, 2.28], [3.32, 2.94, 8.59], [7.66, 10.63, 0.64], [8.92, 2.57, 2.34], [1.15, 0.39, 2.43], [8.41, 1.78, 9.05], [0.74, 2.35, 10.89], [8.28, 8.01, 9.37], [4.09, 10.5, 6.86], [6.29, 1.29, 4.52], [5.81, 7.24, 3.45], [4.85, 10.02, 2.0], [0.51, 8.1, 9.6]], "Zr": [[9.89, 0.89, 5.58], [1.93, 5.52, 0.12], [10.87, 4.32, 6.42], [2.0, 2.2, 5.0], [7.92, 6.07, 5.86], [6.43, 5.2, 8.62], [2.96, 10.94, 9.89], [5.36, 6.42, 0.23], [4.44, 4.45, 5.9], [7.63, 9.46, 6.06], [2.61, 9.18, 4.34], [10.25, 8.48, 1.52], [3.32, 7.38, 7.95]]}}, "density": {"method": "The volume that VASP's r²SCAN+rVV10 gave after the learned potential's quench.", "known_error": "It was 4% from the measured density (root mean square) in 45 oxide glasses and dense films.", "g_per_cm3": 6.97}, "thermal_conductivity": {"method": "Calculated by the harmonic theory of Allen and Feldman, in r²SCAN+rVV10 without spin, by our plane-wave PAW DFT code. That relaxed the cell's atoms again at its volume, to 0.003 eV/Å, and found its force constants by perturbation theory, at 500 eV and Γ. They were interpolated to 4×4×4 wavevectors, with the long-ranged forces of the Born charges. A mode's diffusivity sums its couplings to the others by the heat flux, and we gave that sum's delta function a Gaussian's standard deviation of 1.1 meV, which is four spacings of the lower half of the modes. The modes have Bose–Einstein statistics, and the structure is frozen at every temperature. Anharmonicity, the long free paths of sound waves, any electrons' heat and a film's interfaces are left out.", "known_error": "It usually reads low, and it failed its check on films. For about 55 bulk oxide glasses at room temperature, it gave a median 0.8 of the measured value, and 0.65 to 1.1 for eight in ten. About a quarter of those were measured as diffusivities, which we multiplied by our own heat capacities. For 19 oxide and nitride films the median was 0.8 too, but that range was 0.5 to 1.6, and it predicted the changes between one laboratory's films no better than assuming none. In–Zn and In–Ga–Zn oxides read 0.45 to 0.75, and no oxide of Hf or Zr could be checked. Other temperatures are nearly unchecked, and the cold values can be much lower still, as Si₃N₄'s was at 100 K.", "at_300_k_w_per_m_k": 0.857, "along_x_y_and_z_at_300_k_w_per_m_k": [0.841, 0.842, 0.887], "by_temperature_w_per_m_k": {"100 K": 0.422, "150 K": 0.587, "200 K": 0.707, "250 K": 0.793, "300 K": 0.857, "400 K": 0.939, "500 K": 0.985, "600 K": 1.01}}, "dielectric_response": {"method": "Perturbation theory in r²SCAN+rVV10 by our DFT code, on a shifted 2×2×2 mesh, with the ions' part from the harmonic modes at Γ. One soft mode can dominate that part in a cell.", "known_error": "These weren't themselves checked against measurements. In 356 oxide cells both constants were a median 2% above those of a method in VASP, whose static constant erred by about 25% against measured oxides. That one was 1.6 to 1.8 times too high for five of nine films with much La or Zr, and only 0.4 to 0.6 of the four highest measured constants, those of Nb₂O₅, SrTa₂O₆, LaLuO₃ and a bismuth borate.", "electronic_dielectric_constant": 4.55, "static_dielectric_constant": 20.7, "mean_born_charges_e": {"O": -2.54, "Ta": 6.07, "Zr": 5.46}}, "run_times": ["r²SCAN+rVV10 relaxation, perturbation theory with a field and Allen–Feldman sums in our DFT code (102 atoms): 593 s on 16 vCPUs (AMD EPYC)."]}